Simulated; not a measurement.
{"formula": "AgFe2Mo3O12", "space_group": "P-1", "property": "surface energy and band edges", "of": {"face": "(1 0 0)", "termination": "O, with O at 0.26 Å and Ag at 0.83 Å beneath it as cut"}, "method": {"name": "r²SCAN+U (U = 2.5 eV on Fe and 2.7 eV on Mo) on a slab", "program": "dft", "known_error": "Magnets with a gap are untested, and on ten faces of other crystals ionisation energies were on average 0.8 eV too low in r²SCAN and 0.4 eV off in HSE06, and up to 1.7 and 1.1 too low. No slab in those tests had a U."}, "notes": ["Those differ slightly, which adds to the error of any difference between the runs, and can by itself fail a check.", "The slab was started in the crystal's magnetic order, and no other was tried at the face.", "The band edges are the crystal's own, and leave out the face's states in the gap.", "The moments are sizes, for each element's outermost atoms, however deep those lie. Each is within a sphere whose radius is about 0.4 of its atom's shortest bond, so a change in that bond at the face changes the value by that alone.", "The cut isn't flat, but goes round some atoms.", "The cut breaks 5.3 Fe–O (1.97 to 2.05 Å) and 2.6 Ag–O (2.38 Å) bonds per nm², for the two new faces together.", "The slab is bare and stoichiometric. A learned potential (PET-OMat) chose its cut and starting positions, from which r²SCAN+U relaxed it, with its middle held. A reconstruction may have been missed.", "The remaining notes are on the crystal's structure and ground state.", "In our tests on oxides, the gap in r²SCAN with a U missed measured ones by 0.5 eV on average, and was about as often too wide as too narrow.", "r²SCAN+U can choose the wrong magnetic order, or give one to a crystal that really has none."], "caution": "Some of these results are doubtful; see the notes after them.", "values": {"surface_energy_J_per_m2": 0.39, "ionisation_energy_eV": 6.17, "electron_affinity_eV": 5.41, "gap_at_face_eV": 0.62, "empty_surface_states_below_conduction_bottom_eV": 0.14, "tensile_surface_stress_averaged_over_directions_N_per_m": 0.2, "outer_atoms_move_out_from_slab_middle_A": {"O": -0.07}, "moment_within_spheres_of_topmost_atoms_μB": {"Fe": 3.89}, "their_moment_within_spheres_in_the_crystal_μB": {"Fe": 4.01}}, "structure": {"cell": {"a": 6.914, "b": 6.946, "c": 10.985, "alpha": 83.5, "beta": 81.46, "gamma": 81.69}, "sites": [["Ag", "2i", 0.0916, 0.352, 0.2831], ["Fe", "2i", 0.2717, 0.2702, 0.6063], ["Fe", "2i", 0.3233, 0.6832, 0.9939], ["Mo", "2i", 0.2063, 0.2197, 0.9523], ["Mo", "2i", 0.2166, 0.7856, 0.3166], ["Mo", "2i", 0.3979, 0.7386, 0.6455], ["O", "2i", 0.0066, 0.717, 0.4193], ["O", "2i", 0.0313, 0.7073, 0.9709], ["O", "2i", 0.1726, 0.0301, 0.2644], ["O", "2i", 0.2026, 0.2367, 0.79], ["O", "2i", 0.2394, 0.5622, 0.6266], ["O", "2i", 0.2503, 0.6413, 0.1901], ["O", "2i", 0.2873, 0.9793, 1.0011], ["O", "2i", 0.2986, 0.9802, 0.5988], ["O", "2i", 0.3493, 0.3197, 0.4217], ["O", "2i", 0.3759, 0.3725, 0.987], ["O", "2i", 0.4045, 0.7267, 0.8026], ["O", "2i", 0.4358, 0.7459, 0.3911]], "relaxed_in": "r²SCAN+U (U = 2.5 eV on Fe and 2.7 eV on Mo)", "starting_structure": "a calculated one from the Materials Project", "slab": {"atoms": 216, "thickness_A": 20.3, "surface_cell": {"a": 6.95, "b": 21.97, "gamma": 83.5}}}, "ground_state": {"method": "r²SCAN+U", "program": "dft", "energy_above_hull_meV_per_atom": 19, "magnetic_order": "antiferromagnetic"}, "notes_on_the_results": {"notes": ["HSE06 wasn't run on this slab, and so gives no band edges, but it gives the crystal a gap of 1.19 eV.", "The surface stress isn't converged with thickness: a thinner slab gives 0.5 N/m.", "In the slab's middle, the orbitals that have a U started from the crystal's own filling. Near its faces they went on from a thinner slab's, which had started from that too. The free atoms were slightly shaken. Some or all of the outer Fe ions ended in another filling than the crystal's. The outer ions' other fillings weren't searched, and one may lie lower."]}, "run_times": {"this_property": ["The learned potential PET-OMat, first guess at the structure, which DFT may not use (72 atoms): 22 s on 4 vCPUs (AMD EPYC).", "The learned potential PET-OMat, screening and relaxations of candidate slabs, 6 runs: from 12 s (at most 96 atoms) to 14 min (at most 200 atoms, 5 faces) on 16 vCPUs, summing to 37 min.", "r²SCAN+U relaxation in a fixed cell, 5 runs (spin-polarised): from 7.1 min (72 atoms, 8 k-points, cell with vacuum, 7 steps) to 20 min (72 atoms, 50 k-points, 8 steps) on 16 vCPUs (AMD EPYC), summing to 70 min.", "r²SCAN+U relaxation in a fixed cell, 4 runs (spin-polarised): from 9.5 min (72 atoms, 60 k-points, 8 steps) to 62 min (216 atoms, 8 k-points, cell with vacuum, 7 steps) on 32 vCPUs, summing to 1.9 h.", "r²SCAN+U single point, 8 runs (spin-polarised): from 2.6 min (72 atoms, 50 k-points) to 9.7 min (144 atoms, 10 k-points, cell with vacuum) on 16 vCPUs (AMD EPYC), summing to 44 min.", "r²SCAN+U single point, 2 runs (216 atoms, spin-polarised, cell with vacuum): 8.5 min (9 k-points) and 18 min (10 k-points) on 32 vCPUs (AMD EPYC).", "r²SCAN+U single point with band energies, 3 runs (spin-polarised): from 38 s (72 atoms, 12 k-points, bands at 1 k-point) to 18 min (144 atoms, 15 k-points, bands at 17 k-points, cell with vacuum) on 16 vCPUs (AMD EPYC), summing to 20 min.", "r²SCAN+U single point with band energies, 2 runs (216 atoms, spin-polarised, cell with vacuum): 19 min (9 k-points, bands at 14 k-points) and 41 min (10 k-points, bands at 11 k-points) on 32 vCPUs.", "HSE06 single point with band energies (72 atoms, 6 k-points, bands at 2 k-points, spin-polarised): 7.8 min on 32 vCPUs (Intel Xeon).", "PBEsol+U single point, 2 runs (72 atoms, 4 k-points, spin-polarised): 76 to 84 s each on 4 vCPUs.", "PBEsol+U search for the lowest filling of the orbitals (72 atoms, 4 k-points, spin-polarised, light settings): 57 s on one H100 GPU.", "HSE06 single point with band energies (72 atoms, 6 k-points, bands at 2 k-points, spin-polarised): 93 min on 32 vCPUs (AMD EPYC).", "HSE06 single point, with its SCF unconverged, 2 runs (72 atoms, 6 k-points, spin-polarised, cell with vacuum): 20 to 45 min each on 32 vCPUs.", "Together these used 240 vCPU-hours and 57 s of an H100.", "These runs were for 3 cuts of its faces together."]}}